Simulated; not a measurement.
{"material": "amorphous Hf₁O₁.₇₁N₀.₁₉ on monolayer MoSe₂", "family": "amorphous insulators on monolayer channels", "design": {"channel": "MoSe2", "host": "Hf", "guest": null, "share": 0.3, "nitrogen": 0.1}, "what": "one periodic stack of amorphous Hf₁O₁.₇₁N₀.₁₉ and monolayer MoSe₂, with two interfaces", "formula": "Hf41Mo12H8N8O74Se24", "method": "A stack is periodic, with one perfect trigonal prismatic sheet of 12 formula units between the two faces of a film of the insulator. The film was melted and quenched alone by the learned potential PET-MAD, with every mass set to 25 u, and four hydrogens on each face, which extra anions balance (two H₂O in an oxide). Restraints kept it within 21 Å, the anions apart, and each hydrogen on an anion near its face. That potential, with D3's dispersion, laid the sheet on the film and set the stack's height. Then r²SCAN+rVV10 relaxed its atoms for up to about eight steps at Γ, and r²SCAN at one other k-point lined up the sheet and the film's middle by the potentials at their atoms. The insulator's edges are medians over 6 cells of the glass alone, which PET-MAD quenched and r²SCAN relaxed. They are from PBE0 with 1/ε∞ of exact exchange, in one snapshot of PET-MAD's zero-point and 300 K vibrations. The sheet is cut from the 2H crystal, as r²SCAN+rVV10 relaxes that. Its edges are the free sheet's in HSE06, each moved as spin–orbit coupling moves r²SCAN's. The code is our DFT code, but for the crystal, the spin–orbit shifts and the glass's ε∞, which are VASP's.", "check_against_measurements": {"summary": "This method failed its check, against 20 barriers for holes by photoemission on MoS₂ and WS₂ of one or more layers. A change of insulator was 1.31 eV off (root mean square), where 0.5 was allowed and predicting no change gives 1.28. The values were 1.0 eV off, and the worst, one each of TiO₂ and ZnO, 2.5 eV. Three changes of channel on silica were 0.95 eV off, against 0.57. Six conduction edges by internal photoemission were from 0.4 eV too low to 1.4 eV too high. These figures are from before hydrogen was tethered to the anions in the melt. The channel's gap, which the barrier for electrons subtracts, is unchecked, as are the density, the permittivity and the bonds.", "properties": {}}, "caveats": ["The barriers rest on the dipoles of the film's faces, which the potential and the assumed amount of hydrogen set, and the standard errors leave that out. The potential feels no long-range field, and nothing keeps a film unpolarised. So a stack's barriers are for the film's middle, between faces whose own can differ by 2 eV. An insulator that is grown on a sheet may meet it quite differently, and its screening of the sheet's gap isn't included.", "A stack has a gap if r²SCAN gives it over 0.3 eV at its one k-point. The others are averaged in, and the mean is unsound if they are the majority.", "By our own rule, a cell is partly crystallised if its cations' strongest Bragg peak is over half a perfect crystal's. Glassy ones have 0.15 to 0.4 of it, and some lie between.", "The hybrid's gaps of these glasses can miss those of real films by about 2 eV either way. Silica's is 9.9 eV against a measured 8.9 (Afanas'ev and Stesmans, 2000).", "The quick quench leaves defects in some films, such as molecules of water, or silicon with under four anions."], "this_stack": {"electron_barrier_ev": 2.18, "hole_barrier_ev": 1.316, "r2scan_gap_at_one_k_point_ev": 2.004}, "mean_of_all_stacks": {"electron_barrier_ev": 1.956, "hole_barrier_ev": 1.54, "percent_with_a_gap": 100.0}, "partly_crystallised": false, "strongest_bragg_peak_of_the_cations": 0.243, "closest_pair_across_without_hydrogen": {"atoms": "Se–O", "angstrom": 3.14}, "hydrogens_on_no_anion": 0, "oxygens_with_two_or_more_hydrogens": 0, "quench_ps": 13.8, "structure_from_learned_potential": {"lattice_angstrom": [[11.46, 0.0, 0.0], [-5.73, 9.924, 0.0], [0.0, 0.0, 25.214]], "sites_fractional": [["Mo", 0.1651, 0.6626, 0.0688], ["Se", 0.8321, 0.329, 0.0034], ["Se", 0.8317, 0.3285, 0.1342], ["Mo", 0.3315, 0.995, 0.0694], ["Se", 0.9991, 0.6627, 0.0028], ["Se", 0.9985, 0.6621, 0.1346], ["Mo", 0.1642, 0.1609, 0.0686], ["Se", 0.8316, 0.8288, 0.0036], ["Se", 0.8316, 0.8285, 0.1345], ["Mo", 0.3324, 0.4949, 0.0688], ["Se", 0.9978, 0.1609, 0.003], ["Se", 0.9984, 0.1619, 0.1347], ["Mo", 0.4985, 0.8285, 0.0694], ["Se", 0.1658, 0.4954, 0.0032], ["Se", 0.1633, 0.4943, 0.1334], ["Mo", 0.5007, 0.3291, 0.0684], ["Se", 0.1651, 0.9946, 0.0033], ["Se", 0.1642, 0.9951, 0.1346], ["Mo", 0.6653, 0.6615, 0.069], ["Se", 0.3323, 0.3284, 0.003], ["Se", 0.3335, 0.3259, 0.1329], ["Mo", 0.8317, 0.9954, 0.0692], ["Se", 0.4986, 0.6621, 0.0035], ["Se", 0.4983, 0.6614, 0.1348], ["Mo", 0.6648, 0.1615, 0.069], ["Se", 0.3323, 0.829, 0.0035], ["Se", 0.3317, 0.8287, 0.1348], ["Mo", 0.8323, 0.496, 0.0686], ["Se", 0.4968, 0.1605, 0.0038], ["Se", 0.4993, 0.1623, 0.1346], ["Mo", 0.9982, 0.8282, 0.069], ["Se", 0.6662, 0.4964, 0.0028], ["Se", 0.6665, 0.4954, 0.1343], ["Mo", 0.9978, 0.3273, 0.0686], ["Se", 0.6648, 0.9945, 0.0036], ["Se", 0.6651, 0.9956, 0.135], ["Hf", 0.5353, 0.9839, 0.5525], ["O", 0.6541, 0.7244, 0.3369], ["N", 0.9198, 0.5449, 0.8468], ["Hf", 0.2457, 0.1237, 0.653], ["Hf", 0.8871, 0.5927, 0.772], ["O", 0.0639, 0.018, 0.4019], ["Hf", 0.9842, 0.6505, 0.6128], ["Hf", 0.1679, 0.8388, 0.4965], ["O", 0.2549, 0.6389, 0.2535], ["O", 0.9427, 0.3495, 0.281], ["Hf", 0.0765, 0.2372, 0.6962], ["O", 0.9398, 0.2573, 0.6496], ["Hf", 0.981, 0.8481, 0.7032], ["O", 0.9614, 0.0743, 0.5074], ["O", 0.3191, 0.5311, 0.5021], ["O", 0.8982, 0.5451, 0.4664], ["Hf", 0.0128, 0.587, 0.3955], ["O", 0.877, 0.7762, 0.7728], ["N", 0.3486, 0.5239, 0.6208], ["O", 0.6139, 0.204, 0.3119], ["O", 0.2925, 0.1483, 0.3262], ["O", 0.0983, 0.5106, 0.4506], ["O", 0.9504, 0.4659, 0.7385], ["O", 0.5619, 0.1791, 0.4317], ["Hf", 0.2533, 0.4906, 0.4212], ["O", 0.6435, 0.1762, 0.8954], ["O", 0.4417, 0.9311, 0.6282], ["O", 0.6996, 0.2268, 0.7856], ["O", 0.3885, 0.0001, 0.3603], ["O", 0.1642, 0.003, 0.5298], ["O", 0.349, 0.4678, 0.3491], ["O", 0.1415, 0.2072, 0.6089], ["O", 0.8539, 0.4236, 0.3684], ["O", 0.1224, 0.2671, 0.3135], ["O", 0.6739, 0.2737, 0.6689], ["Hf", 0.6391, 0.8914, 0.338], ["Hf", 0.9762, 0.0969, 0.347], ["O", 0.4845, 0.6087, 0.7802], ["O", 0.7914, 0.7974, 0.677], ["Hf", 0.2761, 0.9107, 0.7763], ["O", 0.5452, 0.896, 0.842], ["O", 0.2684, 0.7299, 0.791], ["O", 0.9307, 0.186, 0.7468], ["O", 0.6964, 0.5207, 0.774], ["Hf", 0.5064, 0.7134, 0.4968], ["O", 0.811, 0.0556, 0.3057], ["O", 0.3269, 0.2769, 0.5192], ["Hf", 0.5005, 0.0783, 0.6811], ["Hf", 0.3512, 0.7073, 0.6261], ["N", 0.0999, 0.675, 0.5437], ["O", 0.884, 0.9918, 0.6082], ["Hf", 0.1653, 0.1372, 0.4691], ["O", 0.3024, 0.0275, 0.7109], ["O", 0.5163, 0.3916, 0.3182], ["O", 0.5045, 0.868, 0.284], ["O", 0.078, 0.3731, 0.5551], ["O", 0.6686, 0.06, 0.3874], ["Hf", 0.2614, 0.3922, 0.5618], ["Hf", 0.9897, 0.4739, 0.5178], ["O", 0.172, 0.4308, 0.7261], ["Hf", 0.6471, 0.3334, 0.5962], ["O", 0.4683, 0.97, 0.7541], ["Hf", 0.5557, 0.5484, 0.3761], ["Hf", 0.7815, 0.6139, 0.5033], ["Hf", 0.1797, 0.9402, 0.3575], ["O", 0.362, 0.024, 0.8381], ["O", 0.5819, 0.7845, 0.6244], ["O", 0.9235, 0.2151, 0.3921], ["Hf", 0.1357, 0.4505, 0.2896], ["O", 0.1539, 0.653, 0.6512], ["Hf", 0.8835, 0.8144, 0.4104], ["O", 0.4325, 0.1789, 0.6316], ["O", 0.6236, 0.6612, 0.5324], ["O", 0.5524, 0.1717, 0.5453], ["O", 0.4649, 0.616, 0.4258], ["Hf", 0.6759, 0.6783, 0.7502], ["O", 0.3128, 0.1217, 0.4329], ["Hf", 0.5538, 0.0673, 0.8347], ["Hf", 0.9201, 0.1751, 0.5737], ["O", 0.9007, 0.6431, 0.6837], ["Hf", 0.6576, 0.6505, 0.6153], ["Hf", 0.9711, 0.9112, 0.5605], ["O", 0.0695, 0.0532, 0.7044], ["N", 0.3668, 0.6851, 0.7051], ["N", 0.9508, 0.814, 0.4834], ["O", 0.8607, 0.4569, 0.5843], ["O", 0.0912, 0.7695, 0.7471], ["O", 0.1877, 0.8091, 0.4192], ["O", 0.5093, 0.3719, 0.4186], ["O", 0.1792, 0.2988, 0.4347], ["Hf", 0.4753, 0.7806, 0.7764], ["Hf", 0.3223, 0.7762, 0.3188], ["O", 0.4159, 0.7716, 0.5498], ["Hf", 0.8005, 0.0849, 0.4537], ["O", 0.0195, 0.958, 0.3089], ["O", 0.6767, 0.0694, 0.6959], ["O", 0.8143, 0.9468, 0.4004], ["Hf", 0.4843, 0.2565, 0.4864], ["Hf", 0.8082, 0.2504, 0.3381], ["O", 0.2881, 0.2915, 0.696], ["O", 0.2714, 0.41, 0.2385], ["O", 0.8506, 0.2362, 0.507], ["Hf", 0.4785, 0.9718, 0.4272], ["O", 0.5839, 0.4561, 0.6071], ["O", 0.6534, 0.8508, 0.7392], ["Hf", 0.7224, 0.9385, 0.6619], ["N", 0.1738, 0.5736, 0.3529], ["O", 0.7153, 0.0653, 0.5909], ["O", 0.9777, 0.74, 0.3688], ["O", 0.7156, 0.64, 0.4298], ["O", 0.194, 0.8357, 0.2999], ["Hf", 0.4752, 0.2172, 0.3664], ["O", 0.0804, 0.8956, 0.6276], ["O", 0.4529, 0.8125, 0.3831], ["N", 0.6115, 0.9345, 0.4832], ["N", 0.8464, 0.7053, 0.5792], ["Hf", 0.1617, 0.6046, 0.728], ["Hf", 0.3229, 0.3253, 0.2991], ["O", 0.6486, 0.4147, 0.5146], ["Hf", 0.8236, 0.2621, 0.716], ["Hf", 0.3749, 0.5018, 0.7013], ["O", 0.5718, 0.5708, 0.6885], ["O", 0.3755, 0.948, 0.4969], ["H", 0.3044, 0.6671, 0.2207], ["H", 0.3142, 0.4569, 0.2061], ["H", 0.99, 0.9094, 0.276], ["H", 0.5649, 0.1137, 0.2971], ["H", 0.7414, 0.3047, 0.8091], ["H", 0.9946, 0.5281, 0.8585], ["H", 0.8707, 0.5483, 0.8797], ["H", 0.6806, 0.2265, 0.9272]]}, "structure_after_r2scan": {"lattice_angstrom": [[11.46, 0.0, 0.0], [-5.73, 9.924, 0.0], [0.0, 0.0, 25.214]], "sites_fractional": [["Mo", 0.1508, 0.6115, 0.0681], ["Se", 0.8182, 0.278, 0.0027], ["Se", 0.817, 0.2772, 0.1347], ["Mo", 0.3178, 0.9457, 0.0685], ["Se", 0.9841, 0.6113, 0.0026], ["Se", 0.9849, 0.6114, 0.1346], ["Mo", 0.1507, 0.1107, 0.0687], ["Se", 0.8176, 0.7777, 0.0029], ["Se", 0.8181, 0.7781, 0.1346], ["Mo", 0.3173, 0.4444, 0.0688], ["Se", 0.9842, 0.1111, 0.0027], ["Se", 0.9841, 0.111, 0.1348], ["Mo", 0.4855, 0.7787, 0.0682], ["Se", 0.1508, 0.4441, 0.0026], ["Se", 0.1491, 0.4448, 0.134], ["Mo", 0.4851, 0.2777, 0.0684], ["Se", 0.1509, 0.9447, 0.0025], ["Se", 0.151, 0.9447, 0.1347], ["Mo", 0.6513, 0.6108, 0.0688], ["Se", 0.3176, 0.2778, 0.0028], ["Se", 0.3183, 0.2769, 0.1343], ["Mo", 0.8175, 0.9447, 0.0687], ["Se", 0.4845, 0.6107, 0.0028], ["Se", 0.4847, 0.6121, 0.1344], ["Mo", 0.6508, 0.111, 0.0683], ["Se", 0.3184, 0.7789, 0.0024], ["Se", 0.3186, 0.7789, 0.1334], ["Mo", 0.818, 0.4445, 0.0688], ["Se", 0.4842, 0.111, 0.0023], ["Se", 0.4848, 0.1115, 0.1345], ["Mo", 0.9847, 0.778, 0.0687], ["Se", 0.6518, 0.4447, 0.0025], ["Se", 0.6513, 0.444, 0.1347], ["Mo", 0.9838, 0.2774, 0.0687], ["Se", 0.6516, 0.9451, 0.0021], ["Se", 0.6512, 0.945, 0.1346], ["Hf", 0.5379, 0.9958, 0.5543], ["O", 0.6599, 0.7338, 0.3389], ["N", 0.9529, 0.6032, 0.8491], ["Hf", 0.2487, 0.1364, 0.6546], ["Hf", 0.8955, 0.6126, 0.7727], ["O", 0.067, 0.0267, 0.4021], ["Hf", 0.9827, 0.6529, 0.6135], ["Hf", 0.1683, 0.8468, 0.496], ["O", 0.2559, 0.6483, 0.2544], ["O", 0.9495, 0.357, 0.2807], ["Hf", 0.0791, 0.2514, 0.6987], ["O", 0.9423, 0.2698, 0.651], ["Hf", 0.9837, 0.864, 0.703], ["O", 0.9643, 0.0852, 0.5078], ["O", 0.3215, 0.5435, 0.5034], ["O", 0.8985, 0.5512, 0.4658], ["Hf", 0.0149, 0.5946, 0.3956], ["O", 0.88, 0.7912, 0.7727], ["N", 0.3481, 0.537, 0.6222], ["O", 0.6173, 0.2101, 0.3117], ["O", 0.296, 0.1562, 0.3265], ["O", 0.1021, 0.5212, 0.451], ["O", 0.9525, 0.481, 0.7402], ["O", 0.5636, 0.1866, 0.4318], ["Hf", 0.258, 0.5012, 0.4219], ["O", 0.6591, 0.2117, 0.8892], ["O", 0.4489, 0.9491, 0.631], ["O", 0.6597, 0.2419, 0.7719], ["O", 0.3908, 0.0063, 0.361], ["O", 0.1676, 0.0127, 0.5289], ["O", 0.3523, 0.4744, 0.3503], ["O", 0.1443, 0.2205, 0.61], ["O", 0.8566, 0.4306, 0.3679], ["O", 0.1278, 0.2745, 0.3119], ["O", 0.6836, 0.2888, 0.6652], ["Hf", 0.6438, 0.9006, 0.3397], ["Hf", 0.9818, 0.1064, 0.3471], ["O", 0.4899, 0.6237, 0.7829], ["O", 0.7947, 0.813, 0.6778], ["Hf", 0.2779, 0.9239, 0.7775], ["O", 0.5542, 0.9204, 0.8418], ["O", 0.2705, 0.7428, 0.7931], ["O", 0.9328, 0.2072, 0.7493], ["O", 0.7027, 0.5316, 0.7753], ["Hf", 0.5101, 0.7255, 0.4976], ["O", 0.8154, 0.0639, 0.3064], ["O", 0.3287, 0.2877, 0.5189], ["Hf", 0.5084, 0.0982, 0.6844], ["Hf", 0.3532, 0.7218, 0.6274], ["N", 0.0991, 0.6848, 0.5442], ["O", 0.8872, 0.0043, 0.6088], ["Hf", 0.1689, 0.1476, 0.4691], ["O", 0.3088, 0.0475, 0.7134], ["O", 0.5209, 0.4001, 0.3183], ["O", 0.508, 0.876, 0.2859], ["O", 0.0806, 0.3841, 0.5556], ["O", 0.6725, 0.0686, 0.388], ["Hf", 0.2642, 0.4047, 0.563], ["Hf", 0.9903, 0.481, 0.5168], ["O", 0.1762, 0.4456, 0.7284], ["Hf", 0.642, 0.3439, 0.5955], ["O", 0.4663, 0.9766, 0.7543], ["Hf", 0.5592, 0.556, 0.3771], ["Hf", 0.7853, 0.6234, 0.5045], ["Hf", 0.1817, 0.9484, 0.357], ["O", 0.3656, 0.0378, 0.8393], ["O", 0.5844, 0.7985, 0.626], ["O", 0.928, 0.2246, 0.3919], ["Hf", 0.1419, 0.4596, 0.2898], ["O", 0.1546, 0.6629, 0.6524], ["Hf", 0.8848, 0.8211, 0.4107], ["O", 0.4381, 0.1969, 0.6334], ["O", 0.6323, 0.6802, 0.5334], ["O", 0.5505, 0.1804, 0.5454], ["O", 0.4696, 0.6223, 0.4276], ["Hf", 0.6783, 0.6909, 0.7513], ["O", 0.3157, 0.1318, 0.4329], ["Hf", 0.5559, 0.0876, 0.832], ["Hf", 0.9234, 0.187, 0.5746], ["O", 0.9019, 0.6578, 0.6839], ["Hf", 0.6642, 0.6678, 0.6164], ["Hf", 0.9769, 0.9251, 0.5616], ["O", 0.0712, 0.0687, 0.7073], ["N", 0.3699, 0.6992, 0.7065], ["N", 0.9543, 0.8218, 0.4834], ["O", 0.8599, 0.4666, 0.5831], ["O", 0.0965, 0.7858, 0.7451], ["O", 0.1899, 0.815, 0.4187], ["O", 0.5145, 0.3798, 0.4181], ["O", 0.1817, 0.3092, 0.4346], ["Hf", 0.4791, 0.7951, 0.7782], ["Hf", 0.326, 0.7862, 0.3207], ["O", 0.4209, 0.7843, 0.5512], ["Hf", 0.8059, 0.0954, 0.4542], ["O", 0.0215, 0.9656, 0.3085], ["O", 0.6813, 0.084, 0.698], ["O", 0.8184, 0.9563, 0.4013], ["Hf", 0.4854, 0.2652, 0.4858], ["Hf", 0.8132, 0.2584, 0.3374], ["O", 0.2898, 0.3062, 0.6971], ["O", 0.2877, 0.4285, 0.2389], ["O", 0.8548, 0.2488, 0.5069], ["Hf", 0.4824, 0.9806, 0.4283], ["O", 0.5881, 0.4742, 0.6069], ["O", 0.6552, 0.8627, 0.7399], ["Hf", 0.7249, 0.9529, 0.6629], ["N", 0.1779, 0.5812, 0.3536], ["O", 0.7191, 0.0788, 0.5918], ["O", 0.9798, 0.7478, 0.369], ["O", 0.7182, 0.6472, 0.4314], ["O", 0.1972, 0.8439, 0.2998], ["Hf", 0.4792, 0.2247, 0.3659], ["O", 0.0899, 0.9223, 0.6291], ["O", 0.4567, 0.8189, 0.3851], ["N", 0.6162, 0.9464, 0.4842], ["N", 0.8537, 0.7203, 0.5805], ["Hf", 0.1665, 0.6188, 0.7296], ["Hf", 0.3286, 0.3343, 0.2991], ["O", 0.6475, 0.4245, 0.515], ["Hf", 0.8273, 0.2794, 0.7151], ["Hf", 0.3777, 0.5155, 0.7025], ["O", 0.5751, 0.5859, 0.6895], ["O", 0.3773, 0.9551, 0.497], ["H", 0.2892, 0.6832, 0.2193], ["H", 0.3522, 0.5034, 0.2177], ["H", 0.989, 0.9136, 0.2765], ["H", 0.5683, 0.119, 0.2975], ["H", 0.6596, 0.326, 0.7791], ["H", 0.0335, 0.5976, 0.8622], ["H", 0.9109, 0.6219, 0.8811], ["H", 0.7375, 0.2991, 0.8928]]}, "definitions": "The barrier for holes is the channel's valence edge less the insulator's, and that for electrons is the insulator's conduction edge less the channel's. By our own rule, the glass's valence edge passes over one filled level for every 20 anions, which in oxides usually puts it 0.2 to 0.7 eV under the highest, and with nitrogen can put it further. Its conduction edge passes over up to as many empty levels that are spread over fewer than ten atoms.", "run_times": ["r²SCAN and HSE06 on the channel in our DFT code, 2 runs (3 to 12 atoms): 10 to 58 s each on 16 vCPUs (AMD EPYC).", "melt, quench and vibrations of the glass with PET-MAD, 6 runs (99 atoms): 1,754 to 2,446 s each on 4 vCPUs (AMD EPYC).", "r²SCAN relaxation of the glass in our DFT code, 6 runs (99 atoms): 129 to 827 s each on 16 vCPUs (AMD EPYC, Intel Xeon).", "levels of the glass in our DFT code, once with HSE06 and twice with dielectric-dependent PBE0, 6 runs (99 atoms): 423 to 873 s each on 16 vCPUs (AMD EPYC, Intel Xeon).", "melt and quench of the film with PET-MAD, 16 runs (131 atoms): 1,026 to 1,591 s each on 4 vCPUs (AMD EPYC, Intel Xeon).", "relaxation of the sheet on the film with PET-MAD and D3, 16 runs (167 atoms): 233 to 711 s each on 4 vCPUs (AMD EPYC, Intel Xeon).", "r²SCAN+rVV10 relaxation of the stack in our DFT code, 16 runs (167 atoms): 104 to 283 s each on 16 vCPUs (AMD EPYC, Intel Xeon)."]}